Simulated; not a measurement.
{"formula": "Tl2Pt2O7", "space_group": "Fd-3m", "property": "large polarons", "method": {"name": "r²SCAN, by Fröhlich's model and Feynman's solution of it, from the band masses, the Born charges and the vibrations at Γ", "program": "dft", "known_error": "In our tests on six simple semiconductors and halides, the electrons' coupling lay within 20% of the value that follows from measurements in five (listed by Devreese, arXiv:cond-mat/0004497) and was half of it in CuCl (whose measured phonon we took from memory), and holes, edges of d or f bands and compounds of Pb, Bi or Po weren't tested."}, "notes": ["Spin–orbit coupling is left out. Where an edge is made of the levels of Tl or Pt, other than s levels, it can change that carrier's mass severalfold, and the other values change with the mass.", "Masses are in electron masses, at the polar phonons' energy from each band edge, and α is the Fröhlich coupling. The model leaves out short-range forces, which can trap a carrier whatever its α.", "The remaining notes are on the crystal's structure and ground state.", "With spin–orbit coupling a gap in r²SCAN is usually too narrow, so it needn't be nearer the real one than the gap without."], "caution": "Some of these results are doubtful; see the notes after them.", "values": {"electron_frohlich_coupling": 0.814, "electron_polaron_binding_meV": 25, "electron_polaron_mass_m_e": 0.54, "hole_frohlich_coupling": 1.49, "hole_polaron_binding_meV": 46, "hole_polaron_mass_m_e": 2.3, "mean_longitudinal_polar_phonon_meV": 30}, "structure": {"origin_choice": 2, "cell": {"a": 10.188}, "sites": [["Tl", "16c", 0, 0, 0], ["Pt", "16d", 0.5, 0.5, 0.5], ["O", "8a", 0.125, 0.125, 0.125], ["O", "48f", 0.4153, 0.125, 0.125]], "relaxed_in": "r²SCAN", "starting_structure": "a calculated one from the Materials Project"}, "ground_state": {"method": "r²SCAN", "program": "dft", "energy_above_hull_meV_per_atom": 0, "magnetic_order": "none"}, "notes_on_the_results": {"notes": ["ε∞ is 8.63 and ε₀ is 15.7, and 1/ε∞ − 1/ε₀, as a mean over directions, is 0.0521. The longitudinal polar modes that screen most lie between 16 and 84 meV. One mean stands for them only roughly.", "Electrons, at Γ: the conductivity mass is 0.47, and α uses ⟨√m⟩² = 0.47. Summed over the polar modes, α is 0.81, and with a mean phonon of 30 meV the length √(ħ/2mω) is 16.4 Å. The polaron is bound by 24.7 meV, and its mass is 0.54.", "Holes, at Γ: the conductivity mass is 1.7, and α uses ⟨√m⟩² = 1.6, over 3 bands. Summed over the polar modes, α is 1.49, and with a mean phonon of 30 meV the length √(ħ/2mω) is 9.0 Å. The polaron is bound by 45.6 meV, and its mass is 2.3.", "With so narrow a calculated gap, ε∞ and a light band's mass can be far off, and the polarons' values with them.", "The remaining notes are on the crystal's structure and ground state.", "In our tests on compounds of Rh, Ir, Pd, Pt or Au with oxygen or a halogen, so narrow a gap in r²SCAN was typically 45 to 65% narrower than HSE06's, which may itself be too wide."]}, "run_times": {"this_property": ["r²SCAN DFPT Γ-point phonons, permittivity and Born charges with their ground state (22 atoms, 5×5×5 k-mesh, further k-points of its own for the field's response): 84 s on 16 vCPUs (AMD EPYC).", "r²SCAN single point with band energies (22 atoms, 4×4×4 k-mesh, bands at 49 k-points): 9 s on 16 vCPUs (AMD EPYC).", "Together these used 25 vCPU-minutes."]}}